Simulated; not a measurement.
{"formula": "CaAl4", "space_group": "I4/mmm", "property": "relaxed structure and formation energy", "method": {"name": "r²SCAN", "program": "dft", "known_error": "On alloys and other crystals with few anions or none in our tests, it missed measured formation enthalpies by 0.05 eV per atom and volumes by 1.5% on average."}, "notes": ["A learned potential took the relaxation's first steps, and DFT finished it. No distortion of lower symmetry was looked for, except any that an order of spins or orbitals brings, so the crystal may be unstable against one.", "The hull is built from a list of measured and predicted phases of these elements, in the same method. Most of those were relaxed by a learned potential and then loosely by DFT, which in a few left the potential's cell as it was.", "The states at the Fermi level are averaged over about 0.1 eV.", "A label such as Al1 counts that element's sites, in the structure's order.", "The formation energy is relative to fcc Ca and fcc Al.", "Our list of phases has no other structure of this formula, so none was compared."], "structure": {"cell": {"a": 4.342, "c": 11.162}, "sites": [["Ca", "2a", 0, 0, 0], ["Al", "4d", 0, 0.5, 0.25], ["Al", "4e", 0, 0, 0.386]], "relaxed_in": "r²SCAN", "before_relaxation": {"source": "a calculated one from the Materials Project", "space_group": "I4/mmm", "cell": {"a": 4.318, "c": 11.233}, "sites": [["Ca", "2a", 0, 0, 0], ["Al", "4d", 0, 0.5, 0.25], ["Al", "4e", 0, 0, 0.3866]]}}, "values": {"formation_energy_eV_per_atom": -0.217, "energy_above_hull_meV_per_atom": 1, "cohesive_energy_eV_per_atom": 3.51, "band_gap_eV": 0.0, "states_at_fermi_level_per_eV_per_atom": 0.28, "unenhanced_sommerfeld_coefficient_mJ_per_K2_per_mol_of_atoms": 0.66, "density_g_per_cm3": 2.34, "volume_Å3_per_atom": 21.04, "magnetic_order": "none", "dimensions_of_bonding": 3, "is_polar": false, "nearest_neighbours_Å": {"Al–Al": 2.55, "Ca–Al": 3.32}, "neighbours": {"Ca": "16 Al (8 at 3.32 and 8 at 3.54 Å)", "Al1": "8 Al (4 at 2.65 and 4 at 3.07 Å) and 4 Ca at 3.54 Å [distorted cuboctahedron]", "Al2": "5 Al (1 at 2.55 and 4 at 2.65 Å) and 4 Ca at 3.32 Å"}, "lowest_mixture_of_other_formulas": [{"formula": "CaAl2", "space_group": "Fd-3m", "share_of_atoms": 0.6, "formation_energy_eV_per_atom": -0.363, "structure_is_from": "the Materials Project"}, {"formula": "Al", "share_of_atoms": 0.4}], "energy_above_that_mixture_meV_per_atom": 1}, "measured": ["Measured on CaAl4 (phase not stated): density 2.33 g/cm³ (X-ray density)."], "notes_on_the_results": {"notes": ["The relaxed crystal is itself among the listed phases, one from the Materials Project, and the Materials Project or the COD lists a sample in its space group.", "No moments survive from a start with parallel spins.", "It has no gap, as the valence and conduction bands overlap, by at least 0.68 eV."]}, "run_times": {"relaxation_and_ground_state": ["The learned potential PET-MAD, first guess at the structure, which DFT may not use (5 atoms): 9 s on 4 vCPUs (Intel Xeon).", "r²SCAN single point, 4 runs (5 atoms): from 2 s (288 k-points, light settings) to 6 s (100 k-points, spin-polarised) on 4 vCPUs, summing to 15 s.", "r²SCAN relaxation (5 atoms, 400 k-points, 3 steps): 7 s on 4 vCPUs (Intel Xeon 6975P-C).", "r²SCAN single point with band energies, 4 runs (5 atoms, 512 k-points): from 3 s (bands at 57 k-points) to 12 s (bands at 626 k-points) on 4 vCPUs (Intel Xeon), summing to 26 s.", "Together these used 3.8 vCPU-minutes."]}}